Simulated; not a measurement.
{"formula": "CaZnOS", "space_group": "P6_3mc", "property": "orbital make-up of the electronic states", "method": {"name": "r²SCAN, with Löwdin's projections of the states", "program": "our DFT code", "known_error": "In our tests on 61 crystals, our DFT code and VASP agreed within 0.05 eV on a centre and 1 point on a share nine times in ten, but another choice of orbitals often changes a share by 10 to 60% of itself, and typically moves a centre by 0.1 eV, or by 0.3 for an early metal's d and 0.7 for a metal's p."}, "notes": ["Our DFT code projects the states on free atoms' orbitals, made orthogonal by Löwdin's method, and our own script averages over energy, so counts and shares are approximate.", "A shell's centre is the mean energy of the middle 80% of its filled states, over all its element's atoms, and its marks are the means around their 10% and 90% points. Its count includes its share of the bonds, so a formally empty shell has one too.", "What a shell has below the lowest energy that is counted, as in the 2s bands of N, O and F, is left out, so its count can be short.", "In our tests against measurement (in arXiv:1505.05245 and arXiv:2007.11150), r²SCAN put the d states of Zn and Cd 1.6 to 3.2 eV too high.", "Energies are from the valence-band top, and states are counted down to −12 eV, or −17 for Zn 3d. A shell may have gaps between its marks, so its centre is a mean and needn't be a level. Weight in a distant band can pull a mark far out, and the centre too.", "The shares of the highest filled and the lowest empty state are means over any states that are degenerate with them. Those within 0.3 eV can differ, since a flatter band nearby can outweigh that state.", "The empty d shell of Ca is projected on for the shares, and not for the counts.", "The d shell of Ca is wide enough to take in part of the neighbours' states, so its weight in the filled states can be too high.", "The remaining notes are on the crystal's structure and ground state.", "The gap in r²SCAN is typically 20 to 30% too narrow, by our tests."], "caution": "Some of these results are doubtful; see the notes after them.", "structure": {"cell": {"a": 3.75, "c": 11.332}, "sites": [["Ca", "2b", "1/3", "2/3", 0], ["Zn", "2a", 0, 0, 0.229], ["O", "2a", 0, 0, 0.0616], ["S", "2b", "1/3", "2/3", 0.3107]], "relaxed_in": "r²SCAN", "starting_structure": "a calculated one from the Materials Project"}, "values": {"filled_shells": {"Zn 3d": {"electrons_per_atom": 10.0, "centre_eV": -5.66, "lower_mark_eV": -5.9, "upper_mark_eV": -4.4}, "O 2p": {"electrons_per_atom": 5.4, "centre_eV": -1.76, "lower_mark_eV": -3.9, "upper_mark_eV": -0.8}, "S 3p": {"electrons_per_atom": 5.3, "centre_eV": -2.24, "lower_mark_eV": -5.1, "upper_mark_eV": -0.6}}, "shares_within_0.3_eV_of_the_valence_band_top_percent": {"S 3p": 75, "O 2p": 13, "Zn 3d": 9, "Ca 3d": 1, "the rest": 2}, "shares_within_0.3_eV_of_the_conduction_band_bottom_percent": {"S 3p": 5, "O 2p": 3, "Ca 3d": 1, "the rest": 91}, "shares_of_the_highest_filled_state_percent": {"S 3p": 80, "O 2p": 10, "Zn 3d": 9, "Ca 3d": 1, "the rest": 1}, "shares_of_the_lowest_empty_state_percent": {"O 2p": 2, "S 3p": 2, "the rest": 95}}, "ground_state": {"method": "r²SCAN", "program": "our DFT code", "energy_above_hull_meV_per_atom": 5, "magnetic_order": "none"}, "notes_on_the_results": {"notes": ["The rest of the states lies in shells that aren't named, such as most elements' outer s, or in no orbital, as between the atoms. At the conduction-band bottom it is so large that the named shells are a poor description. Most metals' empty p shells aren't projected on, so their neighbours' counts and shares take in part of that weight."]}, "run_times": {"this_property": ["Our DFT code, r²SCAN single point with density of states, 2 runs (8 atoms, 192 k-points, 1,445-point k-mesh for the density of states): 14 to 15 s each on 4 vCPUs (AMD EPYC).", "Of these, the runs added for the analysis of the shells used 60 vCPU-seconds.", "Of these, the runs added for the analysis of the band edges used 56 vCPU-seconds."]}}